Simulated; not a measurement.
{"formula": "La2CoRuGe2", "space_group": "P-4m2", "property": "Mössbauer parameters", "of": {"nucleus": "99Ru"}, "method": {"name": "r²SCAN", "program": "dft", "known_error": "In our tests its isomer shifts missed 11 measured ones by 0.06 mm/s on average, of a range of 1.9."}, "notes": ["The parameters are for atoms at rest. Velocities are for the γ ray of 89.4 keV. The coupling is eQVzz, for the excited level's tabulated quadrupole moment Q of +231 mb (Stone, IAEA, INDC(NDS)-0833, 2021).", "The hyperfine field rests on the calculated magnetic order, leaves out its orbital and dipolar parts, which can be as large, and isn't given as a value. In our tests on two oxides, with parallel spins, it was 0.9 and 2.9 times the measured one.", "The isomer shift is against Ru metal, from the density at the nucleus by a straight line that is fitted to the measured shifts of 11 sites. Four of those are complex ions, which we calculated in salts of our own choice. We haven't compared this nucleus's calculated couplings with measured ones.", "The gradients are those of the magnetic state, whose order, uneven filling of the orbitals or slight distortion can give a site a gradient or an asymmetry that the structure's symmetry forbids.", "The remaining notes are on the crystal's structure and ground state.", "r²SCAN puts the magnetic metals Cr, Fe and Co too low in energy beside many of their compounds, so one that has been made can seem unstable, most of all where that element is among its competing phases."], "caution": "The crystal's structure or ground state is in some doubt; see the notes after the results.", "structure": {"cell": {"a": 4.212, "c": 7.21}, "sites": [["La", "2g", 0, 0.5, 0.3079], ["Co", "1a", 0, 0, 0], ["Ru", "1b", 0.5, 0.5, 0], ["Ge", "2g", 0, 0.5, 0.8204]], "relaxed_in": "r²SCAN", "starting_structure": "a calculated one from the Open Quantum Materials Database"}, "values": {"sites": {"Ru": {"isomer_shift_mm_per_s": -0.3, "quadrupole_coupling_mm_per_s": -0.25, "Vzz_1e21_V_per_m2": -3.21, "asymmetry": 0.01, "Vzz_axis": "along c", "contact_hyperfine_field_T": null}}}, "ground_state": {"method": "r²SCAN", "program": "dft", "energy_above_hull_meV_per_atom": 66, "magnetic_order": "antiferromagnetic", "kind_of_order_is_decided_in_this_method": false}, "notes_on_the_results": {"notes": ["At Ru the calculation gives a contact hyperfine field of zero.", "By Löwdin's projections, Ru's d orbitals hold 7.43 electrons, and dxy + dx²−y² − (dxz + dyz)/2 − dz² is −0.21, with z along the axis of Vzz. These counts move charge from anions to cations, so they compare only between sites with like neighbours, and to about 0.03 electron. A positive imbalance makes Vzz more positive, but uneven p orbitals, which aren't counted, often outweigh it.", "The remaining notes are on the crystal's structure and ground state.", "The magnetic order is undecided, since the lowest states are too close to rank with confidence. Only some starts reach its moments, and DFT often gives such a metal moments that the real one lacks, so this one's may not be real."]}, "run_times": {"this_property": ["r²SCAN single point with electric field gradients, 2 runs (12 atoms, spin-polarised): 60 s (360 k-points) and 2.0 min (792 k-points) on 16 vCPUs (AMD EPYC).", "r²SCAN single point (12 atoms, 432 k-points, spin-polarised): 99 s on 16 vCPUs (AMD EPYC).", "Together these used 74 vCPU-minutes."]}}